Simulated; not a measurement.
{"formula": "Y3Mg3Ir2Ga", "space_group": "P-62m", "property": "Mössbauer parameters", "of": {"nucleus": "193Ir"}, "method": {"name": "r²SCAN", "program": "dft", "known_error": "These runs use's own PAW data, which differ from the ground state's."}, "notes": ["Spin–orbit coupling is left out, which can move the gradients at and beside Ir. In our tests it moved some heavy elements' by next to nothing, and Bi's in Bi₂Se₃ by over half."], "structure": {"cell": {"a": 7.267, "c": 4.139}, "sites": [["Y", "3f", 0.4209, 0, 0], ["Mg", "3g", 0.7513, 0, 0.5], ["Ir", "2d", "1/3", "2/3", 0.5], ["Ga", "1a", 0, 0, 0]], "relaxed_in": "r²SCAN", "starting_structure": "a calculated one from the Open Quantum Materials Database"}, "values": {"sites": {"Ir": {"isomer_shift_mm_per_s": 1.93, "quadrupole_splitting_mm_per_s": 2.04, "Vzz_1e21_V_per_m2": 13.2, "asymmetry": 0, "Vzz_axis": "along c"}}}, "ground_state": {"method": "r²SCAN", "program": "dft", "energy_above_hull_meV_per_atom": 59, "magnetic_order": "none"}, "notes_on_the_results": {"notes": ["The parameters are for atoms at rest. Velocities are for the γ ray of 73 keV. The splitting has the sign of eQVzz, for the ground level's tabulated quadrupole moment Q of +751 mb (Stone, IAEA, INDC(NDS)-0833, 2021).", "By Löwdin's projections in the DFT code, Ir's d orbitals hold 8.38 electrons, and dxy + dx²−y² − (dxz + dyz)/2 − dz² is +0.02, with z along the axis of Vzz. These counts move charge from anions to cations, so they compare only between sites with like neighbours, and to about 0.03 electron. A positive imbalance makes Vzz more positive, but uneven p orbitals, which aren't counted, often outweigh it.", "The isomer shift is against Ir metal, from the density at the nucleus by a straight line that is fitted to the measured shifts of 7 sites. So few sites make the known error itself unsure, and five of them are complex ions, which we calculated in salts of our own choice."]}, "run_times": {"this_property": ["r²SCAN single point with electric field gradients (9 atoms, 2,880 k-points): 2.9 min on 4 vCPUs (Intel Xeon).", "r²SCAN single point with electric field gradients on a coarser k-mesh as a check (9 atoms, 1,215 k-points): 77 s on 4 vCPUs (Intel Xeon).", "r²SCAN single point (9 atoms, 588 k-points): 27 s on 4 vCPUs (Intel Xeon).", "Together these used 19 vCPU-minutes."]}}